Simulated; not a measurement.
{"material": "amorphous SiO₂/largely crystalline HfO₂ with an oxide layer of 50% Al and 50% B", "family": "dipole layers between amorphous silica and largely crystalline hafnia", "design": {"dopant": "Al", "codopant": "B", "share": 50}, "added_cations_1e14_per_cm2": {"Al": 3.63, "B": 3.63}, "method": "Learned potentials made this structure. NEP89 quenched the two films, and PET-MAD relaxed them, and then, with every mass set to 25 u, melted the middle of the stack at 5000 K, held it at 3200 K for 4.5 ps, cooled it to 1400 K in 9 ps and then to 100 K, and relaxed it. r²SCAN at 500 eV (PAW, Γ point, dipole correction) then relaxed it for up to 12 steps, towards 0.12 eV/Å. Atoms tagged 0 stayed where the potentials put them, and those tagged 2 moved as one body. The undoped stacks' and crystalline oxides' values were calculated beforehand in the DFT code, with the same PAW files. A threshold shift is the vacuum step of a blank, which is the same stack with a layer of HfO₂, less this stack's.", "check_against_measurements": "This method missed its check: for six elements, differences between mean shifts were 0.32 V off, where 0.25 was allowed and predicting no change gives 0.44. That supports a large change's direction, and not its size. The other quantities are unchecked. Measured with Al alone, in other stacks: +40 mV for each 10¹⁴/cm² (Suarez-Segovia et al., IEEE Electron Device Letters), and +0.12 V for 0.56 nm of its oxide (Zheng et al., IEEE Transactions on Electron Devices, 2022). No measured shift was compared for B.", "limits": "There is no silicon channel, gate metal or fixed charge, and the layer was put at the interface by hand. The potentials have no explicit long-range electrostatics. PET-MAD's energies favour large dipoles more than r²SCAN's do, so it probably exaggerates differences between layers. The slab's free faces can set its gap. The melt's height is fixed by an assumed volume for each oxide, which the added thickness mostly repeats.", "note": "This is one small glass. Its step scatters from glass to glass by 0.6 to 1.2 V, depending on the layer, so only the mean of many is a prediction. A state's shares are as the DFT code divides it among the atoms, and another division would give other shares.", "zero_of_the_shifts": "The blank only adds HfO₂ to HfO₂, which should shift nothing, yet its vacuum step lies 0.26 ± 0.05 V from that of the stack with no layer, for an unknown cause. So the zero of these shifts is unsure by about that much, and those from the blank were mostly more negative than the measured ones.", "threshold_shift_of_all_cells_V": {"mean": 0.003, "standard_error": 0.094, "cells": 128, "mean_from_the_stack_with_no_layer": 0.268}, "r2SCAN": {"vacuum_step_hafnia_less_silica_eV": -2.308, "slab_gap_eV": 3.463, "highest_filled_state_shares": {"Si": 0.03, "O": 0.96, "Hf": 0.0, "Al": 0.01, "B": 0.0}, "lowest_empty_state_shares": {"Si": 0.0, "O": 0.44, "Hf": 0.56, "Al": 0.0, "B": 0.0}, "threshold_shift_V": 1.147, "largest_force_left_eV_per_angstrom": 0.097, "dopants": {"Al": {"effective_coordination_number": 4.14, "oxygen_bond_angstrom": 1.784, "share_of_its_oxygens_on_Si": 0.5, "share_of_its_oxygens_on_Hf": 0.43}, "B": {"effective_coordination_number": 2.97, "oxygen_bond_angstrom": 1.373, "share_of_its_oxygens_on_Si": 0.45, "share_of_its_oxygens_on_Hf": 0.36}}, "Si_O_Si_bridges": 41, "oxygens_on_one_Si": 14, "O_O_bonds": 0}, "structure_from_the_learned_potentials": {"cell_angstrom": [10.5, 10.5, 29.0], "elements": "Si Si O O Si O Si O Si Si O O O O O O Si O O Si O O Si O O O O O Si O O O O Si O O Si Si O O Si O Si Si O O Si Si O O O O O O Si O O O O O O O Si O O Si O Si Si O O Si O O O O O O Hf O Hf O O O Hf O O O O O O O Hf O O Hf O O O Hf O Hf Hf Hf Hf O Hf O Hf Hf O Hf O O O O O Hf O O Hf Hf O O Hf Hf O O O O O O O O O Hf Hf O O O Hf O Hf Hf O O Al O O O Al Al O O B O B Al O O B O B O", "tags": "01010000111000011101111001001111111001100001110001010110001110011110111022211112211121111122122211112122122121122121211221212111121112221121111211111111111111111111", "positions_angstrom": [[4.026, 0.804, 6.166], [8.494, 6.754, 14.752], [7.85, 9.579, 5.32], [7.695, 6.776, 9.89], [6.425, 9.243, 6.077], [7.815, 1.216, 8.533], [9.622, 6.257, 5.995], [5.628, 2.714, 8.813], [4.676, 7.684, 10.881], [2.681, 2.571, 10.57], [1.151, 5.52, 11.706], [0.784, 2.546, 5.475], [5.471, 4.987, 5.526], [0.204, 5.222, 5.294], [9.85, 6.064, 7.613], [5.232, 7.604, 9.338], [6.586, 1.651, 9.567], [1.972, 10.04, 9.7], [6.724, 6.075, 7.587], [6.341, 6.44, 9.076], [10.311, 4.419, 9.742], [3.559, 3.881, 10.209], [0.349, 4.183, 11.264], [9.876, 7.841, 5.648], [8.093, 5.905, 5.485], [4.11, 9.097, 11.341], [2.8, 4.302, 5.414], [1.184, 4.244, 7.487], [7.527, 6.969, 11.486], [5.727, 0.351, 9.904], [1.524, 6.294, 9.206], [2.177, 2.059, 9.127], [7.314, 2.283, 13.815], [4.73, 4.025, 9.107], [5.725, 5.108, 9.743], [3.598, 0.368, 7.699], [8.024, 10.09, 8.443], [1.897, 6.606, 10.768], [4.947, 2.772, 17.794], [4.524, 2.376, 6.01], [1.084, 0.961, 5.778], [5.212, 10.276, 5.693], [9.383, 9.387, 5.889], [8.775, 9.617, 11.374], [9.668, 3.927, 12.345], [3.541, 1.504, 11.345], [1.238, 4.073, 5.875], [2.177, 0.593, 8.488], [4.113, 4.438, 7.666], [1.348, 9.352, 14.967], [6.049, 7.687, 5.679], [3.479, 6.605, 11.039], [2.629, 0.649, 5.297], [8.105, 9.522, 9.922], [7.076, 1.404, 12.5], [6.734, 9.429, 7.679], [9.28, 9.691, 7.494], [1.032, 0.646, 7.366], [7.064, 2.201, 11.068], [1.349, 2.936, 11.413], [1.287, 8.02, 11.207], [10.432, 10.447, 5.196], [4.257, 4.004, 6.109], [8.151, 0.199, 12.391], [7.973, 5.584, 12.176], [1.298, 9.61, 11.119], [10.271, 10.096, 11.109], [0.467, 5.274, 8.507], [1.738, 0.166, 14.042], [5.966, 7.273, 11.808], [1.862, 10.247, 12.5], [6.55, 6.152, 5.992], [5.516, 9.689, 22.992], [7.982, 8.27, 21.649], [2.967, 9.812, 23.105], [8.962, 5.187, 14.239], [9.653, 7.752, 14.361], [0.304, 1.078, 21.081], [9.676, 4.406, 16.3], [10.49, 9.84, 23.148], [9.818, 1.266, 22.795], [2.691, 7.796, 17.919], [0.214, 8.212, 21.079], [5.199, 8.807, 14.435], [9.585, 4.603, 22.662], [7.17, 10.337, 19.49], [7.022, 7.226, 14.352], [0.075, 4.549, 20.975], [8.897, 8.071, 18.848], [10.12, 10.221, 18.272], [3.078, 6.47, 23.033], [8.006, 4.418, 21.478], [8.27, 10.117, 17.753], [0.582, 2.929, 22.942], [8.451, 6.295, 23.123], [6.738, 9.874, 21.422], [1.713, 9.86, 19.448], [1.713, 3.03, 19.37], [5.314, 5.098, 20.938], [1.656, 4.799, 18.364], [5.546, 1.213, 21.186], [3.72, 1.178, 16.811], [4.221, 8.152, 22.543], [1.911, 2.925, 21.416], [0.776, 1.236, 18.873], [2.734, 8.179, 21.129], [1.623, 9.875, 21.499], [4.326, 0.4, 18.684], [4.273, 0.966, 22.796], [6.009, 1.468, 19.052], [9.966, 4.969, 18.257], [9.643, 7.945, 22.7], [0.391, 6.355, 23.004], [5.222, 8.493, 20.696], [2.812, 4.717, 21.188], [6.713, 3.171, 19.761], [5.799, 1.656, 23.804], [5.416, 4.622, 18.818], [9.53, 2.24, 19.035], [8.669, 2.875, 23.504], [6.947, 6.244, 21.605], [8.663, 3.934, 19.322], [8.057, 0.785, 22.074], [9.372, 2.521, 15.538], [4.341, 4.853, 22.697], [4.18, 8.853, 18.708], [5.904, 8.346, 17.964], [8.196, 8.693, 16.429], [1.194, 6.459, 19.457], [3.497, 2.93, 22.866], [5.919, 5.725, 17.164], [0.479, 8.156, 16.841], [1.152, 4.521, 16.473], [5.57, 6.682, 22.98], [2.751, 1.061, 21.274], [1.705, 6.379, 21.435], [6.913, 2.599, 15.762], [0.595, 1.298, 14.342], [6.029, 4.208, 23.484], [1.825, 1.457, 17.189], [0.421, 8.258, 18.856], [7.206, 5.892, 19.436], [7.468, 7.134, 17.789], [6.858, 2.723, 22.564], [3.211, 0.636, 14.552], [8.584, 6.214, 16.304], [9.981, 8.947, 15.563], [5.828, 4.248, 15.339], [4.95, 6.529, 15.165], [7.179, 1.238, 17.355], [2.171, 8.657, 16.443], [4.904, 0.016, 14.291], [3.589, 5.127, 18.539], [7.912, 3.787, 17.309], [5.695, 7.573, 14.63], [3.584, 9.682, 16.702], [8.863, 4.866, 12.879], [4.65, 0.215, 11.217], [5.617, 0.581, 12.737], [5.407, 1.202, 15.516], [5.544, 5.465, 15.839], [8.527, 8.137, 11.973], [10.008, 1.339, 15.19], [9.496, 0.178, 15.718]]}, "structure_after_r2SCAN": {"cell_angstrom": [10.5, 10.5, 29.0], "elements": "Si Si O O Si O Si O Si Si O O O O O O Si O O Si O O Si O O O O O Si O O O O Si O O Si Si O O Si O Si Si O O Si Si O O O O O O Si O O O O O O O Si O O Si O Si Si O O Si O O O O O O Hf O Hf O O O Hf O O O O O O O Hf O O Hf O O O Hf O Hf Hf Hf Hf O Hf O Hf Hf O Hf O O O O O Hf O O Hf Hf O O Hf Hf O O O O O O O O O Hf Hf O O O Hf O Hf Hf O O Al O O O Al Al O O B O B Al O O B O B O", "tags": "01010000111000011101111001001111111001100001110001010110001110011110111022211112211121111122122211112122122121122121211221212111121112221121111211111111111111111111", "positions_angstrom": [[4.026, 0.804, 6.166], [8.842, 6.809, 14.73], [7.85, 9.579, 5.32], [7.726, 6.736, 9.918], [6.425, 9.243, 6.077], [7.815, 1.216, 8.533], [9.622, 6.257, 5.995], [5.628, 2.714, 8.813], [4.728, 7.674, 10.931], [2.709, 2.555, 10.568], [1.167, 5.502, 11.697], [0.784, 2.546, 5.475], [5.471, 4.987, 5.526], [0.204, 5.222, 5.294], [9.85, 6.064, 7.613], [5.291, 7.614, 9.393], [6.605, 1.669, 9.566], [2.001, 10.044, 9.718], [6.724, 6.075, 7.587], [6.37, 6.43, 9.088], [10.324, 4.404, 9.734], [3.577, 3.872, 10.216], [0.379, 4.158, 11.244], [9.876, 7.841, 5.648], [8.093, 5.905, 5.485], [4.207, 9.095, 11.424], [2.8, 4.302, 5.414], [1.184, 4.244, 7.487], [7.571, 6.945, 11.512], [5.766, 0.365, 9.934], [1.536, 6.285, 9.213], [2.192, 2.056, 9.128], [7.465, 2.308, 13.797], [4.735, 4.027, 9.101], [5.732, 5.105, 9.742], [3.598, 0.368, 7.699], [8.024, 10.09, 8.443], [1.924, 6.596, 10.77], [5.223, 2.828, 17.803], [4.524, 2.376, 6.01], [1.084, 0.961, 5.778], [5.212, 10.276, 5.693], [9.383, 9.387, 5.889], [8.818, 9.602, 11.372], [9.678, 3.883, 12.294], [3.558, 1.484, 11.35], [1.238, 4.073, 5.875], [2.177, 0.593, 8.488], [4.113, 4.438, 7.666], [1.664, 9.38, 15.064], [6.049, 7.687, 5.679], [3.508, 6.612, 11.049], [2.629, 0.649, 5.297], [8.149, 9.512, 9.921], [7.167, 1.44, 12.477], [6.734, 9.429, 7.679], [9.28, 9.691, 7.494], [1.032, 0.646, 7.366], [7.13, 2.231, 11.049], [1.379, 2.92, 11.412], [1.33, 8.014, 11.218], [10.432, 10.447, 5.196], [4.257, 4.004, 6.109], [8.193, 0.194, 12.38], [8.012, 5.577, 12.241], [1.345, 9.604, 11.143], [10.318, 10.088, 11.149], [0.467, 5.274, 8.507], [1.94, 0.174, 14.067], [6.011, 7.234, 11.869], [1.928, 10.209, 12.538], [6.55, 6.152, 5.992], [5.793, 9.75, 23.015], [8.259, 8.33, 21.672], [3.244, 9.873, 23.128], [9.234, 5.235, 14.192], [10.05, 7.772, 14.396], [0.575, 1.145, 21.113], [9.931, 4.391, 16.308], [10.767, 9.901, 23.171], [10.095, 1.327, 22.818], [3.401, 7.736, 17.794], [0.493, 8.242, 21.125], [5.557, 8.925, 14.471], [9.862, 4.664, 22.686], [7.426, 10.422, 19.533], [7.364, 7.325, 14.412], [0.396, 4.684, 21.015], [9.122, 7.98, 18.96], [10.18, 10.246, 18.433], [3.355, 6.531, 23.056], [8.283, 4.478, 21.502], [8.378, 10.073, 17.712], [0.859, 2.99, 22.965], [8.728, 6.356, 23.146], [7.015, 9.935, 21.445], [1.885, 9.904, 19.473], [1.922, 3.041, 19.411], [5.582, 5.16, 20.964], [1.859, 4.829, 18.433], [5.823, 1.274, 21.21], [3.941, 1.281, 16.859], [4.498, 8.213, 22.567], [2.188, 2.986, 21.439], [0.94, 1.244, 18.905], [3.011, 8.24, 21.152], [1.9, 9.936, 21.522], [4.605, 0.466, 18.703], [4.55, 1.027, 22.819], [6.284, 1.535, 19.068], [10.185, 5.062, 18.277], [9.92, 8.006, 22.723], [0.668, 6.416, 23.027], [5.537, 8.524, 20.684], [3.089, 4.778, 21.212], [6.942, 3.239, 19.805], [6.076, 1.717, 23.827], [5.662, 4.672, 18.829], [9.75, 2.333, 19.106], [8.946, 2.936, 23.527], [7.224, 6.305, 21.629], [8.879, 4.018, 19.336], [8.334, 0.846, 22.097], [9.542, 2.505, 15.562], [4.618, 4.914, 22.721], [4.7, 8.914, 18.6], [6.503, 8.595, 17.854], [8.686, 8.589, 16.47], [1.55, 6.588, 19.428], [3.774, 2.991, 22.89], [6.135, 5.851, 17.198], [0.917, 8.21, 16.985], [1.386, 4.461, 16.548], [5.847, 6.743, 23.003], [3.028, 1.122, 21.298], [1.982, 6.44, 21.458], [7.122, 2.643, 15.749], [0.792, 1.298, 14.39], [6.306, 4.269, 23.507], [2.029, 1.426, 17.243], [0.552, 8.329, 18.959], [7.449, 5.931, 19.453], [7.837, 7.074, 17.755], [7.136, 2.784, 22.588], [3.407, 0.695, 14.521], [8.92, 6.194, 16.267], [10.366, 8.936, 15.658], [6.096, 4.344, 15.378], [5.266, 6.635, 15.15], [7.403, 1.259, 17.334], [2.589, 8.668, 16.503], [5.092, 0.09, 14.317], [3.812, 5.033, 18.573], [8.143, 3.85, 17.344], [6.029, 7.679, 14.642], [3.938, 9.796, 16.688], [8.96, 4.865, 12.867], [4.7, 0.226, 11.252], [5.695, 0.67, 12.738], [5.59, 1.301, 15.526], [5.808, 5.569, 15.85], [8.578, 8.121, 11.988], [10.212, 1.324, 15.238], [9.76, 0.158, 15.799]]}, "run_times": ["melt and quench of 2 cells with the learned potential PET-MAD, 64 runs (164 atoms): 2,103 to 6,297 s each on 4 vCPUs (AMD EPYC, Intel Xeon).", "r²SCAN relaxation, 128 runs (164 atoms): 118 to 925 s each on 16 vCPUs (AMD EPYC, Intel Xeon).", "HSE06 single point, 4 runs (164 atoms): 369 to 558 s each on 16 vCPUs (AMD EPYC)."]}